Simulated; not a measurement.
{"material": "amorphous SiO₂/largely crystalline HfO₂ with an oxide layer of 75% Sc and 25% Bi", "family": "dipole layers between amorphous silica and largely crystalline hafnia", "design": {"dopant": "Bi", "codopant": "Sc", "share": 75}, "added_cations_1e14_per_cm2": {"Bi": 1.81, "Sc": 5.44}, "method": "Learned potentials made this structure. NEP89 quenched the two films, and PET-MAD relaxed them, and then, with every mass set to 25 u, melted the middle of the stack at 5000 K, held it at 3200 K for 4.5 ps, cooled it to 1400 K in 9 ps and then to 100 K, and relaxed it. r²SCAN at 500 eV (PAW, Γ point, dipole correction) then relaxed it for up to 12 steps, towards 0.12 eV/Å. Atoms tagged 0 stayed where the potentials put them, and those tagged 2 moved as one body. The undoped stacks' and crystalline oxides' values were calculated beforehand in the DFT code, with the same PAW files. A threshold shift is the vacuum step of a blank, which is the same stack with a layer of HfO₂, less this stack's.", "check_against_measurements": "This method missed its check: for six elements, differences between mean shifts were 0.32 V off, where 0.25 was allowed and predicting no change gives 0.44. That supports a large change's direction, and not its size. The other quantities are unchecked. No measured shift was compared for Bi. Measured with Sc alone, in other stacks: −0.05 V for a whole film of its oxide, with fixed charge taken out (Adachi et al., ECS Transactions 11(4), 157, 2007).", "limits": "There is no silicon channel, gate metal or fixed charge, and the layer was put at the interface by hand. The potentials have no explicit long-range electrostatics. PET-MAD's energies favour large dipoles more than r²SCAN's do, so it probably exaggerates differences between layers. The slab's free faces can set its gap. The melt's height is fixed by an assumed volume for each oxide, which the added thickness mostly repeats.", "note": "This is one small glass. Its step scatters from glass to glass by 0.6 to 1.2 V, depending on the layer, so only the mean of many is a prediction. A state's shares are as the DFT code divides it among the atoms, and another division would give other shares.", "zero_of_the_shifts": "The blank only adds HfO₂ to HfO₂, which should shift nothing, yet its vacuum step lies 0.26 ± 0.05 V from that of the stack with no layer, for an unknown cause. So the zero of these shifts is unsure by about that much, and those from the blank were mostly more negative than the measured ones.", "threshold_shift_of_all_cells_V": {"mean": -0.292, "standard_error": 0.066, "cells": 126, "mean_from_the_stack_with_no_layer": -0.022}, "r2SCAN": {"vacuum_step_hafnia_less_silica_eV": -1.03, "slab_gap_eV": 3.356, "highest_filled_state_shares": {"O": 0.92, "Si": 0.0, "Hf": 0.04, "Sc": 0.04, "Bi": 0.0}, "lowest_empty_state_shares": {"O": 0.42, "Si": 0.02, "Hf": 0.02, "Sc": 0.04, "Bi": 0.5}, "threshold_shift_V": -0.578, "largest_force_left_eV_per_angstrom": 0.062, "dopants": {"Bi": {"effective_coordination_number": 3.52, "oxygen_bond_angstrom": 2.25, "share_of_its_oxygens_on_Si": 0.38, "share_of_its_oxygens_on_Hf": 0.38}, "Sc": {"effective_coordination_number": 4.6, "oxygen_bond_angstrom": 2.053, "share_of_its_oxygens_on_Si": 0.52, "share_of_its_oxygens_on_Hf": 0.38}}, "Si_O_Si_bridges": 41, "oxygens_on_one_Si": 14, "O_O_bonds": 0}, "structure_from_the_learned_potentials": {"cell_angstrom": [10.5, 10.5, 29.0], "elements": "O O O Si O Si O Si O O O Si Si O Si O Si O O Si O O O Si Si O O O Si Si O Si O Si O Si O Si O Si O O Si O Si O O O O Si O O O O O O O O O O Si O Si O Si O O O O O Si O Hf Hf O Hf O O O O O O Hf O Hf Hf O Hf O Hf O O O O O Hf Hf Hf O O Hf O Hf O O O O Hf Hf O O O Hf O O O Hf O O Hf O O O Hf O O O O O O Hf O Hf O O O Hf O O Hf O O Hf O O O Sc Sc O Bi O O Sc O Bi O Sc O Sc O O O Sc O", "tags": "11101001101000111110100100000011100101010110010010110101001111001000111022211212212212111122111211121212112121212212112221222121211121221212122111111111111111111111", "positions_angstrom": [[2.713, 5.846, 10.094], [4.769, 2.726, 13.421], [4.41, 0.189, 9.818], [3.048, 6.274, 8.533], [5.872, 5.861, 10.074], [3.704, 4.766, 6.068], [3.866, 1.414, 7.578], [5.958, 1.606, 13.696], [6.986, 0.789, 20.104], [5.513, 8.206, 5.453], [7.972, 6.912, 11.171], [8.765, 9.824, 6.386], [5.03, 0.634, 8.395], [2.208, 0.648, 5.629], [2.986, 10.298, 10.443], [5.284, 0.104, 13.621], [5.632, 7.187, 9.109], [0.427, 0.93, 16.227], [8.579, 1.333, 9.876], [8.962, 6.721, 6.577], [6.386, 8.186, 12.826], [8.94, 5.704, 7.857], [10.147, 10.12, 5.541], [2.095, 5.769, 11.627], [7.987, 1.631, 8.372], [7.657, 6.452, 5.606], [0.04, 3.918, 9.014], [5.44, 9.821, 7.504], [5.764, 9.775, 5.896], [8.961, 4.293, 8.653], [6.691, 1.457, 15.149], [7.058, 8.275, 11.395], [10.018, 9.539, 9.718], [3.611, 1.467, 5.978], [2.461, 5.691, 5.465], [3.275, 9.826, 16.661], [8.666, 0.412, 7.576], [8.182, 3.291, 12.703], [1.766, 6.825, 7.712], [1.021, 9.793, 9.22], [6.324, 6.992, 7.65], [8.042, 4.487, 9.917], [3.347, 3.487, 13.646], [6.371, 1.542, 8.445], [6.106, 6.777, 6.045], [10.111, 0.314, 11.922], [8.414, 3.063, 7.723], [5.112, 5.533, 5.642], [1.689, 0.68, 9.838], [1.471, 6.856, 6.103], [6.15, 8.402, 10.037], [2.209, 8.907, 9.96], [4.819, 0.511, 5.301], [0.539, 5.286, 11.356], [8.879, 8.308, 6.982], [2.969, 4.693, 12.586], [3.632, 4.993, 7.688], [3.628, 3.132, 5.655], [1.899, 7.134, 12.493], [9.506, 3.185, 11.675], [9.107, 0.034, 10.684], [7.969, 9.609, 11.315], [1.202, 9.896, 6.048], [1.726, 8.403, 5.568], [7.237, 5.473, 10.91], [1.096, 9.805, 7.652], [4.09, 7.516, 8.731], [7.354, 10.024, 5.569], [7.24, 4.592, 12.257], [1.503, 2.935, 10.985], [0.218, 3.828, 10.712], [10.402, 6.494, 5.835], [4.13, 9.493, 23.265], [9.386, 9.488, 23.277], [5.276, 0.74, 23.699], [3.195, 9.543, 19.624], [9.846, 2.597, 18.038], [0.35, 2.488, 21.88], [7.299, 2.192, 17.959], [5.602, 5.992, 21.88], [5.272, 4.243, 23.694], [4.349, 7.88, 19.521], [4.126, 5.989, 23.264], [8.132, 2.488, 21.694], [5.853, 0.819, 18.438], [1.467, 0.74, 22.162], [4.724, 2.52, 18.083], [0.47, 7.696, 18.299], [9.907, 5.985, 18.138], [8.416, 6.027, 19.612], [0.353, 9.49, 21.882], [8.127, 5.992, 21.693], [1.733, 0.678, 19.964], [7.031, 7.774, 20.024], [1.767, 4.237, 19.98], [1.462, 7.739, 22.158], [5.819, 4.362, 18.118], [3.26, 2.568, 19.555], [0.846, 4.29, 16.292], [2.836, 0.745, 23.637], [0.444, 0.842, 18.301], [0.029, 7.734, 23.692], [3.318, 6.082, 19.517], [5.272, 7.74, 23.695], [6.244, 8.124, 16.051], [4.315, 0.736, 19.846], [8.09, 0.74, 23.655], [5.952, 7.724, 17.959], [4.127, 2.489, 23.267], [4.278, 4.331, 19.758], [2.875, 5.986, 21.675], [9.928, 9.499, 17.905], [1.464, 4.238, 22.16], [2.881, 9.501, 21.677], [8.923, 9.078, 14.447], [5.607, 9.493, 21.885], [8.429, 2.53, 19.608], [6.997, 4.188, 19.906], [2.833, 4.241, 23.633], [9.384, 2.486, 23.277], [0.347, 5.987, 21.877], [7.038, 9.597, 18.143], [8.087, 7.741, 23.65], [6.718, 4.241, 22.176], [0.029, 4.237, 23.694], [3.218, 3.979, 15.184], [2.88, 2.488, 21.676], [6.538, 4.147, 16.33], [2.833, 7.742, 23.627], [9.547, 7.794, 19.795], [8.398, 9.475, 19.597], [9.527, 4.254, 19.89], [9.382, 5.986, 23.276], [1.924, 2.458, 17.997], [8.086, 4.239, 23.65], [8.136, 9.498, 21.694], [0.488, 4.269, 18.386], [0.034, 0.737, 23.697], [1.79, 7.824, 19.943], [6.722, 0.741, 22.179], [7.155, 6.106, 18.084], [5.606, 2.49, 21.886], [6.717, 7.741, 22.177], [1.961, 6.057, 17.985], [8.691, 3.377, 14.21], [9.5, 0.74, 19.758], [3.294, 10.186, 14.024], [10.39, 9.516, 15.688], [2.889, 0.078, 12.01], [0.069, 8.489, 12.737], [0.591, 7.681, 16.233], [4.518, 9.778, 17.723], [1.823, 2.458, 15.878], [2.179, 2.269, 13.707], [2.073, 5.982, 15.787], [2.061, 9.605, 17.795], [6.825, 9.118, 14.512], [3.386, 8.765, 15.471], [7.849, 2.86, 15.952], [7.141, 1.992, 12.6], [4.625, 6.019, 17.85], [1.186, 9.684, 14.004], [1.264, 1.434, 12.1], [3.166, 0.735, 15.846]]}, "structure_after_r2SCAN": {"cell_angstrom": [10.5, 10.5, 29.0], "elements": "O O O Si O Si O Si O O O Si Si O Si O Si O O Si O O O Si Si O O O Si Si O Si O Si O Si O Si O Si O O Si O Si O O O O Si O O O O O O O O O O Si O Si O Si O O O O O Si O Hf Hf O Hf O O O O O O Hf O Hf Hf O Hf O Hf O O O O O Hf Hf Hf O O Hf O Hf O O O O Hf Hf O O O Hf O O O Hf O O Hf O O O Hf O O O O O O Hf O Hf O O O Hf O O Hf O O Hf O O O Sc Sc O Bi O O Sc O Bi O Sc O Sc O O O Sc O", "tags": "11101001101000111110100100000011100101010110010010110101001111001000111022211212212212111122111211121212112121212212112221222121211121221212122111111111111111111111", "positions_angstrom": [[2.677, 5.962, 10.071], [4.953, 3.016, 13.287], [4.436, 0.268, 9.838], [3.048, 6.274, 8.533], [5.911, 5.959, 10.111], [3.704, 4.766, 6.068], [3.866, 1.414, 7.578], [6.186, 2.046, 13.788], [7.359, 1.701, 19.917], [5.513, 8.206, 5.453], [8.058, 7.043, 11.043], [8.765, 9.824, 6.386], [5.03, 0.634, 8.395], [2.208, 0.648, 5.629], [2.956, 10.592, 10.437], [5.608, 0.513, 13.72], [5.64, 7.247, 9.102], [0.744, 1.725, 16.116], [8.591, 1.426, 9.874], [8.962, 6.721, 6.577], [6.464, 8.313, 12.748], [8.94, 5.704, 7.857], [10.147, 10.12, 5.541], [2.132, 5.967, 11.624], [7.987, 1.631, 8.372], [7.657, 6.452, 5.606], [0.04, 3.918, 9.014], [5.44, 9.821, 7.504], [5.764, 9.775, 5.896], [8.961, 4.293, 8.653], [6.733, 2.252, 15.291], [7.124, 8.378, 11.305], [10.058, 9.654, 9.699], [3.611, 1.467, 5.978], [2.461, 5.691, 5.465], [3.608, 10.616, 16.564], [8.666, 0.412, 7.576], [8.435, 3.556, 12.707], [1.766, 6.825, 7.712], [1.067, 9.921, 9.216], [6.324, 6.992, 7.65], [8.044, 4.514, 9.918], [3.585, 3.872, 13.502], [6.371, 1.542, 8.445], [6.106, 6.777, 6.045], [10.176, 0.466, 11.864], [8.414, 3.063, 7.723], [5.112, 5.533, 5.642], [1.728, 0.869, 9.631], [1.471, 6.856, 6.103], [6.201, 8.502, 9.96], [2.21, 9.125, 10.117], [4.819, 0.511, 5.301], [0.603, 5.395, 11.336], [8.879, 8.308, 6.982], [3.174, 4.903, 12.343], [3.632, 4.993, 7.688], [3.628, 3.132, 5.655], [1.95, 7.234, 12.616], [9.69, 3.264, 11.656], [9.162, 0.137, 10.646], [8.037, 9.719, 11.31], [1.202, 9.896, 6.048], [1.726, 8.403, 5.568], [7.32, 5.596, 10.874], [1.096, 9.805, 7.652], [4.09, 7.516, 8.731], [7.354, 10.024, 5.569], [7.442, 4.807, 12.275], [1.626, 3.027, 10.971], [0.364, 3.938, 10.661], [10.402, 6.494, 5.835], [4.537, 10.412, 23.113], [9.794, 10.407, 23.125], [5.684, 1.659, 23.547], [3.587, 10.421, 19.496], [10.248, 3.469, 17.925], [0.758, 3.407, 21.728], [7.663, 3.138, 17.825], [6.01, 6.911, 21.728], [5.68, 5.162, 23.542], [4.728, 8.754, 19.446], [4.533, 6.909, 23.112], [8.54, 3.408, 21.542], [6.224, 1.705, 18.23], [1.875, 1.659, 22.01], [5.097, 3.422, 17.932], [0.865, 8.559, 18.161], [10.278, 6.866, 17.98], [8.817, 6.913, 19.466], [0.761, 10.409, 21.73], [8.535, 6.911, 21.541], [2.133, 1.577, 19.823], [7.425, 8.694, 19.874], [2.171, 5.159, 19.812], [1.87, 8.658, 22.006], [6.188, 5.267, 18.003], [3.658, 3.452, 19.402], [1.21, 5.154, 16.136], [3.244, 1.664, 23.485], [0.815, 1.706, 18.193], [0.437, 8.654, 23.54], [3.67, 6.953, 19.375], [5.68, 8.66, 23.543], [6.471, 8.805, 15.969], [4.71, 1.618, 19.654], [8.498, 1.66, 23.503], [6.293, 8.595, 17.907], [4.534, 3.409, 23.114], [4.672, 5.218, 19.626], [3.283, 6.906, 21.523], [10.282, 10.353, 17.767], [1.871, 5.157, 22.007], [3.289, 10.42, 21.525], [9.129, 9.652, 14.385], [6.015, 10.412, 21.733], [8.818, 3.43, 19.467], [7.4, 5.088, 19.779], [3.24, 5.16, 23.481], [9.792, 3.405, 23.124], [0.755, 6.906, 21.724], [7.415, 10.483, 17.96], [8.495, 8.66, 23.498], [7.125, 5.16, 22.024], [0.437, 5.156, 23.542], [3.505, 4.565, 14.952], [3.287, 3.407, 21.524], [6.815, 5.084, 16.167], [3.241, 8.661, 23.475], [9.942, 8.684, 19.645], [8.767, 10.363, 19.435], [9.93, 5.152, 19.744], [9.789, 6.905, 23.124], [2.293, 3.321, 17.865], [8.494, 5.158, 23.498], [8.544, 10.417, 21.542], [0.872, 5.16, 18.228], [0.441, 1.656, 23.545], [2.169, 8.708, 19.807], [7.129, 1.66, 22.027], [7.521, 6.984, 17.974], [6.014, 3.41, 21.734], [7.124, 8.66, 22.025], [2.327, 6.955, 17.814], [9.065, 3.785, 14.151], [9.879, 1.618, 19.622], [3.496, 10.994, 13.952], [10.602, 10.34, 15.63], [2.923, 0.55, 11.962], [0.151, 8.967, 12.901], [0.933, 8.509, 16.043], [4.875, 10.583, 17.591], [2.132, 3.257, 15.796], [2.414, 2.668, 13.686], [2.411, 6.831, 15.552], [2.406, 10.418, 17.704], [7.002, 9.448, 14.292], [3.596, 9.551, 15.369], [8.012, 3.686, 15.848], [7.429, 2.25, 12.734], [4.98, 6.91, 17.746], [1.303, 10.451, 13.904], [1.19, 1.763, 12.321], [3.506, 1.529, 15.785]]}, "run_times": ["melt and quench of 2 cells with the learned potential PET-MAD, 64 runs (164 atoms): 3,296 to 5,388 s each on 4 vCPUs (AMD EPYC).", "r²SCAN relaxation, 126 runs (164 atoms): 92 to 1,962 s each on 16 vCPUs (AMD EPYC, Intel Xeon).", "HSE06 single point, 4 runs (164 atoms): 405 to 858 s each on 16 vCPUs (AMD EPYC, Intel Xeon)."]}